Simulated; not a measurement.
{"formula": "Pd6ZnIn", "space_group": "P4/mmm", "property": "optical response and colour of a metal", "method": {"name": "r²SCAN", "program": "dft", "known_error": "In our tests on 21 metals, its reflectance near 633 nm missed the measured one by 4 percentage points in the median, but by 19 to 28 in copper, TiN and AuAl₂, and in an earlier test by 38 in VN."}, "notes": ["The spectrum is that of independent particles, without local fields or spin–orbit coupling. The free electrons' damping isn't calculated, but taken as 0.1 eV. The transitions between bands are smeared by 0.1 eV, and their lifetimes, which would smooth peaks and dips, are left out.", "A reflectance is a flat surface's at normal incidence, and the colour is that of its mirror reflection in daylight. They and ε are means over polarisations. The film is free-standing and has that mean ε, and the sunlight is AM1.5G. The sphere is far smaller than the wavelength, and a value for a range is a mean over photon energy.", "The lowest plasmon is taken as the first energy at which ε₁ rises through zero with an ε₂ under 2, or under 5 if that zero is sharp."], "values": {"unscreened_plasma_energy_of_free_electrons_eV": 5.62, "least_unscreened_plasma_energy_over_polarisations_eV": 5.53, "polarisation_of_plasmon_and_onset": "none, as they are those of the mean ε", "lowest_plasmon_eV": null, "interband_onset_eV": null, "reflectance_percent": {"450 nm": 58, "550 nm": 64, "633 nm": 65, "650 nm": 65}, "permittivity_at_633_nm": {"ε1": -9.9, "ε2": 24}, "interband_ε2": {"0.5 eV": 59, "0.75 eV": 48, "1 eV": 25, "1.25 eV": 17, "1.5 eV": 22, "2 eV": 22, "3 eV": 9.5, "5 eV": 5.3}, "plasmonic_quality_−ε1/ε2_at_633_nm": 0.42, "colour_CIELAB": {"L*": 84, "a*": -1, "b*": 5, "C*": 5}, "sunlight_absorbed_by_an_opaque_piece_percent": 34, "daylight_through_a_10_nm_film_percent": 23, "width_of_hyperbolic_range_eV": 0.0, "absorption_of_a_small_sphere_in_water_um2_per_um3": {"400 to 700 nm": 18, "700 to 1350 nm": 5.3}, "mean_interband_ε2_from_800_to_2500_nm": 32}, "structure": {"cell": {"a": 5.615, "c": 3.876}, "sites": [["Pd", "2e", 0, 0.5, 0.5], ["Pd", "4j", 0.2448, 0.2448, 0], ["Zn", "1b", 0, 0, 0.5], ["In", "1d", 0.5, 0.5, 0.5]], "relaxed_in": "r²SCAN", "starting_structure": "a calculated one from the Alexandria database"}, "ground_state": {"method": "r²SCAN", "program": "dft", "energy_above_hull_meV_per_atom": 56, "magnetic_order": "none"}, "notes_on_the_results": {"notes": ["The free electrons' plasma energy is 5.62 eV (5.5 across c and 5.8 along c). The mean ε₁ first rises through zero at 6.64 eV, but with an ε₂ of 3.3 that is too damped to count as a plasmon. With such a loss a zero counts only if its width is under a fifth of its energy, and this one's width is 6.05 eV. The mean ε has no plasmon up to 24 eV.", "Up to 8 eV, the mean ε₂ of the transitions between bands has local peaks of 28 at 1.7 eV and 8.1 at 4.4 eV. It is already over 1 at 0.3 eV, the lowest energy that is looked at, so no onset is given.", "At 633 nm, depending on the polarisation, it reflects 64% across c and 67% along c, a contrast of 2 points by the unrounded values.", "Between 0.5 and 5 eV, a small sphere of it in water absorbs with its most prominent peak at 3.92 eV, where its cross-section for each volume is 63 μm² per μm³ and ε is −1.9 + 6.0i. By 5 eV that cross-section has risen further, to 96. The sphere's plasmon needs ε₁ near −3.5 and a small ε₂.", "From 7.17 eV to 7.31 eV, ε₁ is negative for one polarisation and positive for another, and that is the widest of several such stretches. But to count as hyperbolic it has to be larger in size than ε₂ in both, and no such range is 0.05 eV wide. Within that stretch it comes nearest at 7.24 eV, where ε is 0.13 + 3.2i across c and −0.01 + 3.3i along c."]}, "run_times": {"this_property": ["r²SCAN single point with independent-particle optics (8 atoms, 504 k-points, 252-point k-mesh for the optics, 136 bands, k·p interpolation between the k-points): 99 s on 4 vCPUs (AMD EPYC)."]}}